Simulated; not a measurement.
{"formula": "La2Y4Sb3N2", "space_group": "I4/mmm", "property": "Bader charges", "method": {"name": "r²SCAN+rVV10, with Bader's analysis of the density", "program": "our DFT code", "known_error": "In our tests on over 100 crystals, our DFT code's and VASP's mean charges of an element differed by 0.01 e in the median, and by about 0.3 e at most, in perchlorates, where our DFT code's match a calculation with all the electrons."}, "notes": ["Sites are numbered by element in the order of the structure's list, and are given only where an element's atoms differ by 0.05 e or more.", "A Bader charge is not an oxidation state: in a salt it's usually smaller, and in an alloy it also counts how the atoms share the space.", "Our own script averages the atoms' charges, and gives any maximum of the density on a bond between two like atoms of a non-metal or metalloid to those atoms.", "Electrons between the atoms, as in an electride, count as an atom's unless the density has a maximum there.", "The values leave out spin–orbit coupling."], "values": {"mean_charges_e": {"La": 1.52, "Y": 1.66, "Sb": -1.96, "N": -1.91}, "charges_of_unlike_sites_e": {"Sb1": -2.07, "Sb2": -1.9}, "mean_basin_volumes_Å3": {"La": 25.0, "Y": 16.1, "Sb": 43.8, "N": 17.3}}, "structure": {"cell": {"a": 4.682, "c": 25.587}, "sites": [["La", "4e", 0, 0, 0.3082], ["Y", "8g", 0, 0.5, 0.081], ["Sb", "2a", 0, 0, 0], ["Sb", "4e", 0, 0, 0.1733], ["N", "4e", 0, 0, 0.4033]], "relaxed_in": "r²SCAN+rVV10", "starting_structure": "a calculated one from the Alexandria database"}, "ground_state": {"method": "r²SCAN+rVV10", "program": "our DFT code", "energy_above_hull_meV_per_atom": 85, "magnetic_order": "none"}, "run_times": {"this_property": ["Our DFT code, r²SCAN+rVV10 single point with Bader charges (11 atoms, 324 k-points): 46 s on 4 vCPUs (AMD EPYC)."]}}